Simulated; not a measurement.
{"step": "CHCHCCC* → CHCHC* + C2*", "face": "NiSi(111)", "about": "Part of a network of reactions for the thermal atomic layer deposition of NiSi on itself. The slab was cut from the crystal at rev-vdW-DF2's lattice (a = 5.156, b = 3.364, c = 5.600 Å), and is 8.2 Å thick, with its lowest 57% of atoms held and Ni and Si outermost. In rev-vdW-DF2 it had the lowest surface energy, by only 1 to 3%, of 39 endings of 9 low-index faces that aren't polar, each in its smallest cell, at chemical potentials midway between those of the film's equilibria with its two neighbouring solids. In rev-vdW-DF2's tests of this slab with Cl, CO and an adatom, a finer k-mesh than the energies' moved an energy of adsorption by up to 0.01 eV (0.8%), a wider cell (where the site was the same) by 0.009 eV (0.7%), and more held layers by 0.03 eV (2.3%), where the percentages are of those energies' mean size.", "method": "Plane-wave PAW DFT in our DFT code. rev-vdW-DF2 made the structures and vibrations, from starts that learned potentials proposed, and r²SCAN+rVV10, optB88-vdW and RPBE are single points on those structures. optB88-vdW is close kin to rev-vdW-DF2, so their agreement shows little, and RPBE has no dispersion, so it binds large fragments too weakly. A star marks what is adsorbed. Each fragment is alone in its cell on a clean face, where a film that grows is crowded and rough. Energies are electronic, with no zero-point energy unless they say so. The slab is Ni42Si48, with its lowest 51 atoms held, in a cell of 1.16 nm² by 25 Å, with a dipole correction. Its k-mesh is 2×2 shifted for structures and 3×3 shifted for energies, which are extrapolated from a Gaussian smearing of 0.2 eV. Each energy had a search for lower electronic states. rev-vdW-DF2's also tested for a magnet, and the other methods have spin only where it found one. Wavenumbers are with the slab held still, so by the reduced mass the stretch of a bond to one of its atoms is too low, by up to about half where that atom is much the lighter. Reactants and products are each at their lowest found, and apart, from runs that aren't among those timed here. Atoms count as bonded within 1.22 times the sum of their covalent radii plus 0.1 Å, and hollows of different stacking aren't told apart.", "search": "The learned potential PET-MAD began 18 scans and 40 guesses with the bonds half made, and refined the lowest, which it also tried at 24 other places. Another learned potential climbed from 32 copies of the lowest tops. DFT tried 4 of the lowest paths, and a lower one may exist. Moves between sites and conformers are taken to be faster than the step. One calculator jumped between all these structures, which is the likely cause of any warning on its trajectory's energy.", "known_errors": ["Against 15 barriers of small molecules on Ru, Rh, Ir and NiAl, derived from measurements (three are those of functionals that match molecular beams, one of them RPBE), the mean absolute error was 0.41 eV (46% of the mean size) in rev-vdW-DF2, 0.50 (55%) in r²SCAN+rVV10, 0.35 (39%) in optB88-vdW and 0.16 (18%) in RPBE. On average rev-vdW-DF2 put the 7 from the gas 0.56 eV (77%) too low, the 5 splittings on the surface 0.29 eV (31%) too low and the 3 recombinations 0.28 eV (22%) too high. In rev-vdW-DF2, 29 differences between them of over 0.2 eV (0.87 on average) were 58% off, and 86% had the right sign. So rev-vdW-DF2 missed our pass mark (0.2 eV and 25%, with differences under 50% off and 85% right in sign). RPBE met it. Trends between faces are barely tested. No measured case had a halogen, a precursor or a large ligand, or was on Mo or a silicide.", "A random 162 steps were searched again on PET-MAD alone, about three times as hard and from another seed. In rev-vdW-DF2 its top was over 0.1 eV lower (about 14% of a typical barrier) in 24, and that much higher in 11. Only 10 of the lower ones were converged saddles that lead to the products, and those were at most 0.5 eV lower.", "As a test of the program alone, VASP made r²SCAN+rVV10 single points on the same structures for 1099 steps of smaller fragments without spin. Its barriers differed from our DFT code's by a mean 0.004 eV (0.6% of their mean size), and by at most 0.03."], "outcome": "The top is a saddle that was converged on DFT's forces, with a negative curvature along its mode. DFT relaxations from its two sides gave the structures before and after it. Those could stop at 0.05 eV/Å, so either may be a shelf and no true minimum.", "top_above_the_reactants_eV": {"rev-vdW-DF2": 1.76, "r²SCAN+rVV10": 1.81, "optB88-vdW": 1.73, "RPBE": 1.75, "range": "0.08 eV, 5% of their mean size (0.08 eV without RPBE)"}, "reaction_energy_eV": {"rev-vdW-DF2": -0.05, "r²SCAN+rVV10": -0.19, "optB88-vdW": -0.1, "RPBE": 0.0, "range": "0.19 eV, of values near zero (0.14 eV without RPBE)", "signs": "too near zero to tell"}, "rates": {"about": "By transition-state theory, at kT/h over the highest in free energy of the top and the two sides, with no tunnelling, diffusion or count of equivalent paths. Where two fragments meet, a constant is per site, and is to be multiplied by both coverages. The adsorbate's atoms vibrate harmonically on a rigid slab, with imaginary modes and those under 50 cm⁻¹ raised to that, which understates the entropy of what is loosely bound.", "°C": [200, 300, 400], "forward": {"rev-vdW-DF2_zero_point_change_to_the_top_eV": -0.08, "rev-vdW-DF2_prefactor_over_the_top_at_300_°C_per_s": "2.2e+13", "log10_rate_constant_per_s": {"rev-vdW-DF2": [-4.7, -1.4, 0.8], "r²SCAN+rVV10": [-5.2, -1.9, 0.4], "optB88-vdW": [-4.4, -1.2, 1.0], "RPBE": [-4.5, -1.3, 0.9], "range": [0.8, 0.7, 0.6], "range_without_RPBE": [0.8, 0.7, 0.6]}}, "backward": {"rev-vdW-DF2_zero_point_change_to_the_top_eV": -0.05, "rev-vdW-DF2_prefactor_over_the_top_at_300_°C_per_s": "1.6e+13", "log10_rate_constant_per_s": {"rev-vdW-DF2": [-5.7, -2.3, 0.0], "r²SCAN+rVV10": [-7.7, -4.0, -1.4], "optB88-vdW": [-5.8, -2.5, -0.1], "RPBE": [-5.0, -1.7, 0.5], "range": [2.7, 2.3, 1.9], "range_without_RPBE": [2.0, 1.7, 1.4]}}}, "in_rev-vdW-DF2": {"apart": {"CHCHCCC*": "C to 2 Si; C to 1 Ni and 1 Si (×3)", "CHCHC*": "C to 1 Ni and 2 Si; C to 1 Si", "C2*": "C to 1 Ni and 2 Si (×2)"}, "along_the_path": {"before": {"eV_against_the_top_on_the_structures_mesh": -0.84, "parting_C2–C3_Å": 1.5, "bonded": "C to 2 Si; C to 1 Ni and 1 Si; C to 1 Ni and 2 Si; C to 1 Si"}, "top": {"eV_against_the_top_on_the_structures_mesh": 0.0, "parting_C2–C3_Å": 2.27, "bonded": "C to 2 Si; C to 1 Ni and 1 Si (×2); C to 1 Si"}, "after": {"eV_against_the_top_on_the_structures_mesh": -1.21, "parting_C2–C3_Å": 3.23, "bonded": "C to 2 Si; C to 1 Ni and 2 Si (×2); C to 1 Si"}}, "at_the_top": {"bonds_to_the_slab_Å": {"C1–Si(s)": [1.88, 1.93], "C2–Ni(s)": [1.86], "C2–Si(s)": [2.15], "C3–Si(s)": [1.8], "C3–Ni(s)": [1.96], "C6–Si(s)": [1.85]}, "own_bonds_Å": {"C1–C2": 1.33, "C3–C4": 1.42, "C4–H5": 1.1, "C4–C6": 1.37, "C6–H7": 1.09}, "bader_charge_e": -3.3, "bader_charges_e": {"C1": -1.2, "C2": -0.5, "C3": -0.98, "C4": 0.01, "H5": 0.05, "C6": -0.74, "H7": 0.05}, "work_function_eV": {"clean": 4.92, "with_it": 4.77}, "d_band_centre_of_the_bonded_atoms_when_clean_eV": -2.04, "largest_move_of_a_slab_atom_Å": 0.84, "wavenumbers_cm-1": "235i 134 208 322 350 378 392 425 516 560 591 688 744 897 1051 1171 1302 1392 1451 3011 3088", "structure_Å": "C1 0.00 0.00 0.67; C2 -1.28 -0.34 0.56; C3 -0.77 -2.54 0.35; C4 -0.46 -3.04 1.64; H5 -1.00 -2.66 2.51; C6 0.51 -4.01 1.74; H7 0.77 -4.47 2.70; Si(s) -0.06 1.65 -0.34; Si(s) 1.30 -1.04 -0.22; Si(s) -2.15 -1.92 -0.62; Ni(s) -2.84 0.24 -0.26; Ni(s) 0.22 -2.81 -1.32; Si(s) 1.12 -4.49 0.05"}}, "notes_on_the_results": {"doubts": ["The top moves an atom of the slab by 0.84 Å, so it doesn't simply lie on the face as that was cut."]}, "run_times": ["a search for a fragment's poses with the learned potential PET-MAD (97 atoms): 794 s on 16 vCPUs (AMD EPYC).", "a search for a step's saddles with the learned potential PET-MAD (97 atoms): 1,058 s on 16 vCPUs (AMD EPYC).", "rev-vdW-DF2 search for a saddle and its ends in our DFT code, with the learned potential PET-MAD choosing the steps, 2 runs (97 atoms): 490 to 1,344 s each on 16 vCPUs (AMD EPYC).", "rev-vdW-DF2 relaxation of a slab in our DFT code (90 atoms): 40 s on 16 vCPUs (AMD EPYC).", "rev-vdW-DF2 single point on a slab in our DFT code, with a search for lower electronic states, 3 runs (90 to 97 atoms): 27 to 421 s each on 16 vCPUs (AMD EPYC).", "r²SCAN+rVV10 single point on a slab in our DFT code, with a search for lower electronic states, 2 runs (90 to 97 atoms): 126 to 234 s each on 16 vCPUs (AMD EPYC).", "optB88-vdW single point on a slab in our DFT code, with a search for lower electronic states, 2 runs (90 to 97 atoms): 44 to 92 s each on 16 vCPUs (AMD EPYC).", "RPBE single point on a slab in our DFT code, with a search for lower electronic states, 2 runs (90 to 97 atoms): 29 to 64 s each on 16 vCPUs (AMD EPYC).", "searches for saddles and their ends with a learned potential, and not DFT (97 atoms): 9 s on one shared H100.", "rev-vdW-DF2 force constants of an adsorbate by finite differences in our DFT code, 2 runs (97 atoms): 486 to 582 s each on 16 vCPUs (AMD EPYC)."]}